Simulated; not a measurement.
{"title": "The residual resistivity of WC (WC type) with Si on sites of W, 5.9 for each 100 of all its sites, which is 12% of its W sites", "composition, at.%": {"W": 44.1, "C": 50.0, "Si": 5.9}, "the perfect crystal": "WC (WC type), P-6m2 (187)", "series": ["The residual resistivity of WC (WC type) with Si on sites of W", "The residual resistivity of WC (WC type) with defects, about 6 for each 100 of all the crystal's sites", "The residual resistivity of carbides with Si on sites of the other element, about 6 for each 100 of all the crystal's sites"], "method": "The Kubo–Greenwood formula, summed by our own script on the levels and velocities of plane-wave PAW DFT in VASP 6.6.1, in r²SCAN, PBEsol and LDA, all on structures that PBEsol relaxed at 520 eV on 2×2×2 k-points. Each method has one self-consistent run on each cell, on 8 other inequivalent k-points, at 400 eV, with a Gaussian smearing of 0.1 eV and the PBE PAW datasets C, Si and W. The runs have no spin, and no moments were tried. A periodic cell conducts perfectly by itself, so each one's conductivity, as a mean over directions, was summed with an added scattering rate η of 0.1 to 0.5 eV (a Lorentzian's half width), and fitted to 1/(ρ + aη) + cη. The result is the cells' mean ρ, and the extrapolation is our own. The atoms are at rest, so it leaves out phonons, as well as grain boundaries, surfaces, spin–orbit coupling and localisation beyond the cell.", "structures found by": "Three supercells of different shapes each had 102 W and 102 C sites. In each, 12 random W atoms were replaced by Si. Each cell was shaken and relaxed on the learned potential PET-MAD, and PBEsol then relaxed its atoms and its cell. The disorder is frozen in, and wasn't annealed. We didn't calculate whether the crystal would hold so much, or would hold it in this form, so a real film may instead have other defects, clusters or a second phase.", "our tests": "We compared about 680 of our results with about 3 defects for each 100 sites, in PBEsol, with the dilute limit by another method and program, which they needn't match exactly. In hosts with ample carriers, about 530 defects with no spin gave a median of 0.99 times that limit, with four fifths between 0.78 and 1.22 times, and all between 0.3 and 2.5. Another 70 weak scatterers, whose limit is under 5 µΩ·cm, gave 0.8 to 2.3 times, and 34 that were run with spin 0.2 to 1.9. In semimetals and other hosts with few carriers, 46 gave 0.1 to 3.3 times. That leaves out the cases that we call unresolved and ten whose guests lay in another place, and no larger amount was compared. The functionals share these errors, so their spread is no bound on them.", "lab check": "This method narrowly passed its lab check on crystals. r²SCAN (or PBEsol, for three with moments) was off by a factor of 1.32 on average, where our limit for passing is 1.35, against the measured residual resistivities of 21 crystals with 2 to 26% of vacancies or solutes. It gave 0.6 to 1.3 times the measured value, but 3.5 times for one nitride whose perfect crystal is unstable. It put in the right order all ten pairs that differ only in amount, and whose measured values differ by over 20%. None had interstitials or exchanged atoms, and none was of NiAl, TiN, Ru, Mo, Rh or Ir.", "doubts": ["Some of these results are doubtful; see the notes after them."], "results": {"r²SCAN": {"the residual resistivity, in µΩ·cm": 405, "the same from each cell alone, µΩ·cm": [423, 413, 379], "the same from η of 0.2 to 0.6 eV, µΩ·cm": 407, "the same for the perfect crystal, which should give zero, µΩ·cm": 1.4, "states at the Fermi level, per eV and atom": 0.21, "the perfect crystal's states there": 0.12}, "PBEsol": {"the residual resistivity, in µΩ·cm": 376, "the same from each cell alone, µΩ·cm": [396, 376, 357], "the same from η of 0.2 to 0.6 eV, µΩ·cm": 378, "the same for the perfect crystal, which should give zero, µΩ·cm": 1.1, "states at the Fermi level, per eV and atom": 0.23, "the perfect crystal's states there": 0.15}, "LDA": {"the residual resistivity, in µΩ·cm": 374, "the same from each cell alone, µΩ·cm": [391, 374, 356], "the same from η of 0.2 to 0.6 eV, µΩ·cm": 375, "the same for the perfect crystal, which should give zero, µΩ·cm": 0.9, "states at the Fermi level, per eV and atom": 0.23, "the perfect crystal's states there": 0.16}}, "the methods' range, as % of their mean": 8, "the resistivity over the number of defects for each 100 of all the sites, µΩ·cm": {"r²SCAN": 69, "PBEsol": 64, "LDA": 64}, "each element's rough share of the states at the Fermi level within the atoms' spheres, in r²SCAN, %": {"W": 82, "C": 18, "Si": 1}, "the relaxed cells, in PBEsol": {"density, g/cm³": 14.4, "the perfect crystal's density, g/cm³": 15.8, "swelling over the perfect crystal with as many sites, % by volume (unsure by 0.5 points or more)": -0.7, "the largest principal strain of any cell against the perfect crystal, at equal volumes, % (unsure by up to 2 points)": 0.5, "rms move of the atoms from their sites, Å": 0.09, "shortest and typical distance from an atom of the first element to the nearest of the second, Å": {"Si–Si": [2.8, 3.27], "Si–W": [2.56, 2.67], "Si–C": [1.91, 2.04], "W–W": [2.78, 2.81], "W–C": [2.05, 2.16], "C–C": [1.48, 2.79]}}, "the first cell": {"vectors, Å": [[8.697, -0.002, -8.451], [5.795, 10.04, 5.634], [7.226, -7.506, 8.427]], "atoms, Å": [["C", 15.92, -5.83, 1.39], ["C", 14.48, -3.32, -1.44], ["C", 4.34, -0.86, 4.23], ["C", 10.11, -5.84, 7.03], ["C", 2.87, 1.65, 1.39], ["C", 11.57, 1.65, -4.19], ["C", 8.68, -3.33, 4.21], ["C", 8.68, -3.33, 7.02], ["C", 17.38, -3.33, 1.41], ["C", 7.24, -0.82, 1.41], ["C", 7.24, -0.82, 4.21], ["C", 7.23, -0.83, 7.02], ["C", 13.02, -5.84, 4.22], ["C", 5.8, 1.68, -1.4], ["C", 5.79, 1.69, 1.42], ["C", 5.8, 1.69, 4.24], ["C", 14.48, 1.68, -1.43], ["C", 4.36, 4.18, 1.42], ["C", 4.36, 4.2, 4.25], ["C", 18.82, -0.81, 4.21], ["C", 11.58, -3.33, 1.4], ["C", 11.58, -3.34, 4.22], ["C", 11.58, -3.33, 7.05], ["C", 10.09, -0.83, -1.37], ["C", 10.14, -0.83, 1.39], ["C", 10.13, -0.83, 4.21], ["C", 10.13, -0.82, 7.02], ["C", 10.14, -0.82, 9.85], ["C", 8.7, 1.66, -4.21], ["C", 8.72, 1.65, -1.45], ["C", 8.69, 1.67, 1.4], ["C", 8.7, 1.7, 4.22], ["C", 8.66, 1.68, 7.03], ["C", 17.38, 1.68, 1.37], ["C", 7.25, 4.19, -1.43], ["C", 7.28, 4.23, 1.5], ["C", 7.31, 4.16, 4.17], ["C", 7.26, 4.2, 7.1], ["C", 13.02, -0.82, 9.83], ["C", 5.79, 6.7, 4.24], ["C", 14.48, 6.71, -1.38], ["C", 14.48, -3.33, 1.39], ["C", 14.48, -3.33, 4.22], ["C", 13.04, -0.85, -1.42], ["C", 13.04, -0.83, 1.39], ["C", 13.04, -0.83, 4.21], ["C", 13.03, -0.83, 7.05], ["C", 11.6, 1.68, -1.4], ["C", 11.59, 1.66, 1.35], ["C", 11.63, 1.66, 4.23], ["C", 11.6, 1.69, 7.01], ["C", 11.57, 1.7, 9.84], ["C", 20.26, 1.7, 4.2], ["C", 10.14, 4.18, -4.23], ["C", 10.13, 4.18, -1.38], ["C", 10.14, 4.16, 1.41], ["C", 10.31, 4.29, 4.61], ["C", 9.99, 4.36, 7.26], ["C", 10.13, 4.19, 9.87], ["C", 15.92, -0.83, 7.04], ["C", 8.7, 6.66, 1.41], ["C", 8.72, 6.67, 4.29], ["C", 8.7, 6.68, 6.83], ["C", 8.66, 6.76, 8.31], ["C", 7.23, 9.21, 4.25], ["C", 1.44, -0.85, 1.42], ["C", 15.94, -0.82, 1.39], ["C", 15.93, -0.83, 4.21], ["C", 14.48, 1.68, 1.4], ["C", 14.49, 1.67, 4.21], ["C", 14.47, 1.69, 7.03], ["C", 14.47, 1.7, 9.82], ["C", 13.02, 4.19, -1.39], ["C", 13.03, 4.17, 1.42], ["C", 13.1, 4.18, 4.17], ["C", 13.02, 4.2, 7.01], ["C", 13.03, 4.2, 9.85], ["C", 7.22, -5.83, 7.03], ["C", 11.58, 6.69, -1.4], ["C", 11.58, 6.67, 1.44], ["C", 11.59, 6.7, 4.19], ["C", 5.76, -3.32, 1.41], ["C", 5.75, -3.33, 4.21], ["C", 10.14, 9.2, 1.43], ["C", 4.33, -0.81, -1.42], ["C", 4.32, -0.84, 1.44], ["C", 17.37, 1.69, 4.21], ["C", 17.36, 1.69, 7.03], ["C", 15.93, 4.2, 1.4], ["C", 15.94, 4.2, 4.2], ["C", 15.92, 4.2, 7.03], ["C", 10.12, -5.83, 4.21], ["C", 14.47, 6.68, 1.36], ["C", 8.69, -3.33, -1.4], ["C", 8.69, -3.33, 1.39], ["C", 13.03, 9.21, -1.4], ["C", 7.23, -0.84, -4.22], ["C", 7.23, -0.83, -1.41], ["C", 18.81, 4.19, 4.2], ["C", 13.02, -5.84, 1.39], ["C", 11.62, -3.34, -1.41], ["C", 10.14, -0.91, -4.26], ["Si", 4.59, -2.34, 2.84], ["Si", 4.51, 2.6, 2.81], ["Si", 9.89, -2.38, -2.71], ["Si", 7.14, 2.41, 0.0], ["Si", 5.55, 5.08, 5.67], ["Si", 11.76, 0.21, -2.81], ["Si", 10.13, 2.34, 2.57], ["Si", 10.13, 2.37, 5.37], ["Si", 8.65, 4.8, 8.55], ["Si", 7.15, 7.66, 2.8], ["Si", 11.78, 5.21, 5.62], ["Si", 15.66, 7.66, 0.06], ["W", 8.69, 0.0, -8.44], ["W", 5.77, -5.0, 5.61], ["W", 2.89, 0.0, -2.81], ["W", 2.88, -0.01, 0.02], ["W", 2.88, 0.02, 2.86], ["W", 8.67, -5.0, 2.8], ["W", 8.67, -5.0, 5.62], ["W", 8.67, -5.0, 8.44], ["W", 7.24, -2.5, 0.0], ["W", 7.25, -2.48, 2.8], ["W", 7.23, -2.49, 5.61], ["W", 5.79, 0.0, -5.62], ["W", 5.8, 0.01, -2.8], ["W", 5.79, 0.01, 0.02], ["W", 5.78, 0.02, 2.82], ["W", 5.79, 0.02, 5.61], ["W", 4.33, 2.51, 0.03], ["W", 11.6, 5.01, -5.61], ["W", 11.58, -5.0, -0.02], ["W", 11.58, -5.0, 2.81], ["W", 11.57, -5.01, 5.63], ["W", 10.14, -2.5, -0.03], ["W", 10.13, -2.51, 2.8], ["W", 10.13, -2.5, 5.62], ["W", 10.13, -2.5, 8.45], ["W", 8.68, -0.01, -5.62], ["W", 8.71, -0.02, -2.82], ["W", 8.68, 0.0, -0.01], ["W", 8.7, 0.02, 2.8], ["W", 8.68, 0.02, 5.61], ["W", 8.68, 0.02, 8.42], ["W", 7.25, 2.5, -2.79], ["W", 7.26, 2.53, 2.81], ["W", 7.21, 2.56, 5.63], ["W", 5.82, 5.0, 0.04], ["W", 5.83, 5.02, 2.85], ["W", 14.48, -5.01, -0.02], ["W", 14.48, -5.01, 2.81], ["W", 13.03, -2.53, -2.81], ["W", 13.04, -2.5, -0.02], ["W", 13.03, -2.5, 2.81], ["W", 13.04, -2.5, 5.64], ["W", 11.58, -0.01, -0.04], ["W", 11.59, 0.0, 2.8], ["W", 11.58, 0.0, 5.62], ["W", 11.59, 0.02, 8.44], ["W", 11.59, 0.03, 11.26], ["W", 10.17, 2.5, -5.62], ["W", 10.15, 2.51, -2.82], ["W", 10.14, 2.51, -0.02], ["W", 10.12, 2.53, 8.38], ["W", 8.69, 5.01, -2.79], ["W", 8.7, 5.01, 0.04], ["W", 8.76, 5.0, 2.88], ["W", 8.67, 5.0, 5.65], ["W", 7.23, 7.54, 5.6], ["W", 15.93, -2.49, -0.02], ["W", 15.93, -2.5, 2.8], ["W", 14.48, 0.01, -0.02], ["W", 14.49, 0.01, 2.8], ["W", 14.48, 0.02, 5.63], ["W", 14.48, 0.01, 8.46], ["W", 13.06, 2.52, -2.84], ["W", 13.02, 2.51, -0.02], ["W", 13.04, 2.52, 2.81], ["W", 13.05, 2.51, 5.62], ["W", 13.02, 2.53, 8.43], ["W", 13.01, 2.53, 11.25], ["W", 11.59, 5.02, -2.81], ["W", 11.58, 5.0, 0.02], ["W", 11.59, 5.0, 2.86], ["W", 11.57, 5.02, 8.4], ["W", 10.13, 7.51, 0.02], ["W", 10.13, 7.53, 2.83], ["W", 10.13, 7.57, 5.62], ["W", 17.39, 0.01, 2.8], ["W", 17.37, 0.02, 5.62], ["W", 15.93, 2.5, -0.02], ["W", 15.93, 2.52, 2.79], ["W", 15.92, 2.52, 5.62], ["W", 15.92, 2.53, 8.44], ["W", 14.46, 5.02, -0.03], ["W", 14.5, 5.03, 2.8], ["W", 14.49, 5.05, 5.61], ["W", 13.04, 7.52, -2.81], ["W", 13.01, 7.53, 0.0], ["W", 13.02, 7.53, 2.81], ["W", 18.82, 2.53, 2.79], ["W", 18.82, 2.53, 5.62], ["W", 17.39, 5.05, 2.8]]}, "notes_on_the_results": {"doubts": ["Above about 300 µΩ·cm, localisation and the functionals' too small gaps matter, so the true value may be far higher.", "Up to 2 of a cell's light atoms ended within 1.6 Å of another, and so are bonded to each other."]}, "run_times": ["relaxations with the learned potential PET-MAD, and not DFT, 4 runs (204 atoms): 20 to 60 s each on 4 vCPUs (Intel Xeon).", "PBEsol relaxation, in VASP, 7 runs (204 atoms): 679 to 3,780 s each on 32 vCPUs (AMD EPYC, Intel Xeon).", "r²SCAN single point with optical matrix elements, in VASP, 6 runs (204 atoms): 1,145 to 1,856 s each on 32 vCPUs (AMD EPYC, Intel Xeon).", "PBEsol single point with optical matrix elements, in VASP, 6 runs (204 atoms): 882 to 1,369 s each on 32 vCPUs (AMD EPYC).", "LDA single point with optical matrix elements, in VASP, 6 runs (204 atoms): 751 to 1,537 s each on 32 vCPUs (AMD EPYC, Intel Xeon)."]}